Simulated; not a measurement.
{"formula": "(NH4)2PO3F", "space_group": "Pna2_1", "property": "relaxed structure and formation energy", "method": {"name": "r²SCAN+rVV10", "program": "dft", "known_error": "On molecular and organic crystals with hydrogen in our tests, none with a Hubbard U, it put 14 formation energies 0.1 eV per atom below their measured enthalpies, and made volumes 5% too small, on average. Its competing phases and elements may have used any of our builds. Put on one zero, their energies agreed within 0.13 meV per atom in nine of ten, but about one magnetic run in fifty ended in another state."}, "notes": ["The hull is built from a list of measured and predicted phases of these elements, in the same method. Most of those were relaxed by a learned potential and then loosely by DFT, which in a few left the potential's cell as it was.", "The formation energy leaves out zero-point energy, which matters with so much hydrogen, and in our tests those of compounds rich in N–H bonds lay 0.06 to 0.19 eV per atom below their measured enthalpies.", "The cohesive energy is relative to free atoms, and not to free molecules.", "A label such as N1 counts that element's sites, in the structure's order.", "In a crystal of molecules, the gap in r²SCAN+rVV10 was typically 35 to 45% narrower than by G₀W₀ in our tests."], "structure": {"cell": {"a": 7.865, "b": 11.289, "c": 5.943}, "sites": [["N", "4a", 0.0908, 0.1884, 0], ["N", "4a", 0.1403, 0.5395, 0.0041], ["H", "4a", 0.0303, 0.8245, 0.563], ["H", "4a", 0.0098, 0.5291, 0.0189], ["H", "4a", 0.1558, 0.2498, 0.0981], ["H", "4a", 0.0906, 0.2175, 0.8373], ["H", "4a", 0.1589, 0.1098, 0.0086], ["H", "4a", 0.201, 0.4773, 0.1043], ["H", "4a", 0.1766, 0.5231, 0.8391], ["H", "4a", 0.1726, 0.6255, 0.0519], ["P", "4a", 0.1883, 0.8736, 0.9859], ["O", "4a", 0.2012, 0.7703, 0.1436], ["O", "4a", 0.2144, 0.4842, 0.5569], ["O", "4a", 0.2142, 0.8464, 0.7378], ["F", "4a", 0.0065, 0.0845, 0.498]], "relaxed_in": "r²SCAN+rVV10", "before_relaxation": {"source": "a measured one from the Crystallography Open Database", "space_group": "Pna2_1", "cell": {"a": 7.952, "b": 11.336, "c": 6.035}, "sites": [["N", "4a", 0.089, 0.1912, 0], ["N", "4a", 0.1411, 0.5398, 0.0094], ["H", "4a", 0.0026, 0.8154, 0.4154], ["H", "4a", 0.0208, 0.5345, 0.0059], ["H", "4a", 0.1446, 0.2359, 0.1078], ["H", "4a", 0.1612, 0.2461, 0.9042], ["H", "4a", 0.1649, 0.1277, 0.006], ["H", "4a", 0.1848, 0.4916, 0.0923], ["H", "4a", 0.1938, 0.4976, 0.9006], ["H", "4a", 0.1937, 0.6074, 0.0151], ["P", "4a", 0.1898, 0.874, 0.9964], ["O", "4a", 0.1959, 0.7726, 0.1541], ["O", "4a", 0.2137, 0.4831, 0.5678], ["O", "4a", 0.2182, 0.845, 0.7554], ["F", "4a", 0.0004, 0.0828, 0.5027]]}}, "values": {"formation_energy_eV_per_atom": -1.194, "energy_above_hull_meV_per_atom": 0, "cohesive_energy_eV_per_atom": 3.94, "band_gap_eV": 5.34, "gap_is_direct": true, "least_direct_gap_eV": 5.34, "density_g_per_cm3": 1.69, "volume_Å3_per_atom": 8.79, "magnetic_order": "none", "dimensions_of_bonding": 0, "is_polar": true, "nearest_neighbours_Å": {"N–H": 1.02, "P–O": 1.5, "P–F": 1.61}, "neighbours": {"N1 and N2": "4 H at 1.02 to 1.04 Å", "H1, H2, H5, H6 and H7": "1 N at 1.03 to 1.04 Å, facing 1 O at 1.76 to 1.80 Å (N–H···O 166 to 177°)", "H3 and H8": "1 N at 1.04 Å, facing 1 O at 1.71 to 1.74 Å (N–H···O 172 to 173°)", "H4": "1 N at 1.02 Å, facing 1 O at 2.09 Å (N–H···O 128°)", "P": "3 O (1 at 1.50 and 2 at 1.52 Å) and 1 F at 1.61 Å", "O1, O2 and O3": "1 P at 1.50 to 1.52 Å", "F": "1 P at 1.61 Å"}, "lowest_mixture_of_other_formulas": [{"formula": "(NH4)4P4O12", "space_group": "Cmce", "share_of_atoms": 0.6, "formation_energy_eV_per_atom": -1.334, "structure_is_from": "the Materials Project"}, {"formula": "NH4F", "space_group": "P-43m", "share_of_atoms": 0.4, "formation_energy_eV_per_atom": -0.962, "structure_is_from": "our own calculations"}], "energy_above_that_mixture_meV_per_atom": -9}, "measured": ["Measured at 280 K: a = 7.934 Å, b = 11.338 Å and c = 6.028 Å (Pan et al., Journal of the American Chemical Society, 2020; COD 4134471). The relaxed volume is 2.7% smaller. In the measured cell, the relaxed fractional coordinates put every atom but H within 0.06 Å of its measured place, and every H within 0.31 Å. A measured place of H is often rough, above all where it was found with X-rays, which hardly see H and put it too near the atom that it is bonded to.", "The calculation began from the structure of COD 4003377 (Zhang et al., Chemistry of Materials, 2018, doi:10.1021/acs.chemmater.8b02223).", "Measured: volume 9.03 Å³/atom (260 K, diffraction).", "Measured: volume 9.04 Å³/atom (280 K, diffraction).", "Measured: volume 9.03 Å³/atom (252 K, diffraction)."], "notes_on_the_results": {"notes": ["DFT reaches this structure both by itself and after a learned potential has taken the relaxation's first steps. No distortion of lower symmetry was looked for, except any that an order of spins or orbitals brings, so the crystal may be unstable against one.", "The strongest bonds, judged by their lengths, form separate NH₄ and PO₃F groups, and the shortest contact between those is H–O at 1.71 Å. Between atoms other than H it is N–O at 2.74 Å.", "The formation energy is relative to N₂ molecules, H₂ molecules, black P (measured enthalpies usually start from red P or else from white P, which lies higher), O₂ molecules and F₂ molecules.", "The NH₄F in the mixture lies 11 meV per atom below a measured form, which is in space group P6_3mc (COD 2107259).", "Another structure of this formula, a measured one (COD 4134475) in space group P2_1/c, lies 1 meV per atom below the crystal, which counts as a tie, and its volume is about 3% smaller.", "The relaxed crystal is itself among the listed phases, one from the Materials Project, and the Materials Project or the COD lists a sample in its space group.", "No moments survive from a start with parallel spins.", "The band gap is direct, at Γ."]}, "run_times": {"relaxation_and_ground_state": ["The learned potential PET-MAD, first guess at the structure, which DFT may not use (60 atoms): 27 s on 4 vCPUs (AMD EPYC).", "r²SCAN+rVV10 single point, 2 runs (60 atoms, 16 k-points, spin-polarised): 12 to 20 s each on 16 vCPUs (Intel Xeon).", "r²SCAN+rVV10 relaxation, 3 runs (60 atoms): from 11 s (80 k-points, 2 steps) to 35 s (16 k-points, 10 steps) on 16 vCPUs, summing to 72 s.", "r²SCAN+rVV10 single point with band energies, 3 runs (60 atoms, 16 k-points): from 17 s (bands at 6 k-points) to 39 s (bands at 58 k-points) on 16 vCPUs (Intel Xeon), summing to 79 s.", "Together these used 51 vCPU-minutes."]}}